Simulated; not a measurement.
{"formula": "Bi3Mg2Sb3O14", "space_group": "R-3m", "property": "refractive index and optical absorption", "method": {"name": "r²SCAN by independent particles, moved to HSE06's gap, without excitons, local fields, phonons or spin–orbit coupling", "program": "dft", "known_error": "In our tests on 54 crystals with direct gaps over 1.2 eV, it missed the refractive index measured below the gap by 3% on average, while Abbe numbers were about a quarter too high, and absorption near the edge was often only half the measured."}, "notes": ["If p, d or f levels of Bi and Sb form a band edge, spin–orbit coupling mixes them, which can brighten a weak or forbidden transition, though not one that parity forbids, and can shrink the spread between polarisations.", "The onsets share the error of HSE06's gap. In our tests on 56 compounds of Tl, Pb or Bi, HSE06 without spin–orbit coupling missed the measured gap by 0.5 eV on average, and was usually too wide.", "Coordinates of k are in the reciprocal axes of the conventional cell.", "The remaining notes are on the crystal's structure and ground state.", "With spin–orbit coupling a gap in r²SCAN is usually too narrow, so it needn't be nearer the real one than the gap without."], "caution": "Some of these results are doubtful; see the notes after them.", "values": {"refractive_index_at_long_wavelengths": 2.14, "electronic_permittivity": 4.57, "refractive_index_at_589_nm": 2.2, "birefringence_at_long_wavelengths": 0.003, "birefringence_at_589_nm": 0.005, "abbe_number": 26, "onset_of_direct_absorption_at_1_per_μm_eV": 4.62, "onset_above_band_gap_eV": 0.58, "onset_of_direct_absorption_at_10_per_μm_eV": 4.82, "direct_absorption_at_589_nm_per_μm": 0, "efficiency_of_an_ideal_solar_cell_0.5_μm_thick_by_direct_absorption_percent": 0.0}, "structure": {"cell": {"a": 7.404, "c": 17.713}, "sites": [["Bi", "9d", 0.5, 0, 0.5], ["Mg", "3a", 0, 0, 0], ["Mg", "3b", 0, 0, 0.5], ["Sb", "9e", 0.5, 0, 0], ["O", "6c", 0, 0, 0.1113], ["O", "18h", 0.1345, 0.8655, 0.6866], ["O", "18h", 0.1426, 0.8574, 0.4419]], "relaxed_in": "r²SCAN", "starting_structure": "a guess, made by putting other elements into another crystal's structure, and relaxing or resizing it with learned potentials"}, "ground_state": {"method": "r²SCAN", "program": "dft", "energy_above_hull_meV_per_atom": 7, "magnetic_order": "none"}, "notes_on_the_results": {"notes": ["Every transition is moved up by 0.76 eV, which makes the least direct gap 4.18 eV, as in HSE06. The band gap in HSE06 is 4.04 eV, and without phonons nothing is absorbed between the two.", "The transition across r²SCAN's least direct gap, at the zone-boundary point k = (0, 0, 1.5), is weak: its Kane energy 2|p|²/m is 0.07 eV, as a mean over polarisations (0.10 across c and 0.00 along c). That is summed over the 2 transitions within about 0.03 eV of the lowest. The first transition at that point whose mean Kane energy is 1 eV or more lies 0.43 eV higher.", "Direct absorption that is under 1 per μm, but can still matter in a thick piece, begins at the least direct gap of 4.18 eV.", "Some polarisation reaches 1 per μm at 4.60 eV, and at 4.73 eV all of them do, a spread of 0.13 eV. By axis, it is first reached at 4.73 eV across c and 4.60 eV along c.", "Up to 11 eV, the mean ε₂, smoothed, has peaks of 4.1 at 5.1 eV and 7.3 at 7.0 eV.", "Spin–orbit coupling, which is left out, narrows the least direct gap by 0.54 eV, and may move the onsets by as much.", "The remaining notes are on the crystal's structure and ground state.", "Without spin–orbit coupling, a wide gap in r²SCAN of an oxide of Bi is typically within about 10% of the measured edge of absorption."]}, "run_times": {"this_property": ["HSE06 single point with band energies (22 atoms, 3×3×3 k-mesh, bands at 3 k-points): 22 s on 16 vCPUs (AMD EPYC).", "r²SCAN single point with independent-particle optics, 2 runs (22 atoms, 4×4×4 k-mesh): 16 s (1 k-point for the optics, 34 empty bands) and 7.5 min (63 empty bands) on 4 vCPUs (AMD EPYC).", "Together these used 37 vCPU-minutes."]}}